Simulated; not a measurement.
{"formula": "La2OSeF2", "space_group": "R-3m", "property": "relaxed structure and formation energy", "method": {"name": "r²SCAN", "program": "dft", "known_error": "On oxides and halides in our tests, it missed measured formation enthalpies by 0.07 eV per atom and volumes by 1% on average. Its competing phases and elements may have used any of our builds. Put on one zero, their energies agreed within 0.13 meV per atom in nine of ten, but about one magnetic run in fifty ended in another state."}, "notes": ["A learned potential took the relaxation's first steps, and DFT finished it. No distortion of lower symmetry was looked for, except any that an order of spins or orbitals brings, so the crystal may be unstable against one.", "The hull is built from a list of measured and predicted phases of these elements, in the same method. Most of those were relaxed by a learned potential and then loosely by DFT, which in a few left the potential's cell as it was.", "A label such as La1 counts that element's sites, in the structure's order.", "The gap in r²SCAN is typically 20 to 30% too narrow, by our tests."], "values": {"formation_energy_eV_per_atom": -3.762, "energy_above_hull_meV_per_atom": 16, "cohesive_energy_eV_per_atom": 6.26, "band_gap_eV": 3.07, "gap_is_direct": false, "least_direct_gap_eV": 3.2, "density_g_per_cm3": 6.14, "volume_Å3_per_atom": 18.53, "magnetic_order": "none", "dimensions_of_bonding": 3, "is_polar": false, "nearest_neighbours_Å": {"La–O": 2.37, "La–F": 2.41, "La–Se": 3.15}, "neighbours": {"La1": "4 O (1 at 2.37 and 3 at 2.48 Å) and 3 Se at 3.15 Å", "La2": "7 F (3 at 2.41, 1 at 2.44 and 3 at 2.65 Å) and 3 Se at 3.20 Å", "O": "4 La (1 at 2.37 and 3 at 2.48 Å)", "Se": "6 La (3 at 3.15 and 3 at 3.20 Å)", "F1": "3 La at 2.41 Å", "F2": "4 La (1 at 2.44 and 3 at 2.65 Å)"}, "shortest_distances_of_other_pairs_Å": {"La–La": 3.83}, "lowest_mixture_of_other_formulas": [{"formula": "La2SeF4", "space_group": "R-3m", "share_of_atoms": 0.583, "formation_energy_eV_per_atom": -4.026, "structure_is_by_analogy": true}, {"formula": "La2O2Se", "space_group": "P-3m1", "share_of_atoms": 0.417, "formation_energy_eV_per_atom": -3.395, "structure_is_from": "the Materials Project"}], "energy_above_that_mixture_meV_per_atom": 2}, "structure": {"cell": {"a": 4.154, "c": 44.643}, "sites": [["La", "6c", 0, 0, 0.1332], ["La", "6c", 0, 0, 0.2934], ["O", "6c", 0, 0, 0.1862], ["Se", "6c", 0, 0, 0.4207], ["F", "6c", 0, 0, 0.0358], ["F", "6c", 0, 0, 0.348]], "relaxed_in": "r²SCAN", "before_relaxation": {"source": "a calculated one from the Open Quantum Materials Database", "space_group": "R-3m", "cell": {"a": 4.126, "c": 44.205}, "sites": [["La", "6c", 0, 0, 0.133], ["La", "6c", 0, 0, 0.293], ["O", "6c", 0, 0, 0.1865], ["Se", "6c", 0, 0, 0.4209], ["F", "6c", 0, 0, 0.0363], ["F", "6c", 0, 0, 0.348]]}}, "notes_on_the_results": {"notes": ["Through its 4 O and 3 Se, La1 shares edges with 12 La, and corners with 3 La. Through its 3 Se and 7 F, La2 shares faces with 6 La, edges with 6 La, and corners with 3 La.", "The formation energy is relative to double hcp La, O₂ molecules, trigonal Se and F₂ molecules.", "The crystal lies 16 meV per atom above another structure of this formula, one from OQMD in space group P6_3/m. That structure has a formation energy of −3.777 eV per atom and 19.1 Å³ per atom, and is listed with 36 atoms in its primitive cell. On its own mesh of k-points, that structure's gap is 3.0 eV in r²SCAN.", "No moments survive from a start with parallel spins.", "The band gap is indirect, from Γ to a point near k = (0.33, 0.33, 0). The least direct gap lies at the zone-boundary point k = (0, 0, 1.5). Here k is in the reciprocal axes of the conventional cell."]}, "run_times": {"relaxation_and_ground_state": ["r²SCAN single point, 2 runs (12 atoms): 6 s (49 k-points, spin-polarised) and 12 s (196 k-points) on 4 vCPUs (AMD EPYC).", "r²SCAN relaxation (12 atoms, 49 k-points, 5 steps): 11 s on 4 vCPUs (AMD EPYC).", "r²SCAN single point with band energies, 2 runs (12 atoms, 49 k-points): 6 s (bands at 19 k-points) and 11 s (bands at 42 k-points) on 4 vCPUs (AMD EPYC).", "Together these used 3.1 vCPU-minutes."]}}